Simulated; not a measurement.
{"formula": "KSrMnCl6", "space_group": "C2/c", "property": "magnetic ground state among collinear orders", "method": {"name": "r²SCAN+U+rVV10 (U = 1.7 eV on Mn)", "program": "dft", "known_error": "On oxides and halides with a U in our tests, it told rightly whether a magnet has a net moment or is an antiferromagnet in 158 of 184, missed measured ordered moments by 0.3 μB on average, and gave an order to 10 of 11 that really have none. Its competing phases and elements may have used any of our builds. Put on one zero, their energies agreed within 0.13 meV per atom in nine of ten, but about one magnetic run in fifty ended in another state."}, "notes": ["The moments are spins alone, and a site's is that within a sphere whose radius is about 0.4 of its atom's shortest bond.", "A label such as Cl2 counts that element's sites, in the structure's order.", "In our tests on five chlorides and bromides, the gap in r²SCAN with a U was up to 1.5 eV too narrow."], "caution": "Some of these results are doubtful; see the notes after them.", "structure": {"cell": {"a": 7.241, "b": 11.787, "c": 12.295, "beta": 93.01}, "sites": [["K", "4a", 0, 0, 0], ["Sr", "4e", 0, 0.3208, 0.25], ["Mn", "4e", 0, 0.6641, 0.25], ["Cl", "8f", 0.1297, 0.4755, 0.8644], ["Cl", "8f", 0.1488, 0.1979, 0.8588], ["Cl", "8f", 0.2203, 0.1651, 0.3709]], "relaxed_in": "r²SCAN+U+rVV10 (U = 1.7 eV on Mn)", "starting_structure": "a calculated one from the Alexandria database"}, "values": {"magnetic_order": "ferromagnetic", "kind_of_order_is_decided_in_this_method": false, "net_moment_μB_per_formula_unit": 4.0, "magnetisation_T": 0.18, "site_moments_μB": {"Mn": 3.79, "Cl2": -0.04, "Cl3": 0.05, "Cl1": -0.05}, "list_of_orders": [{"order": "spins opposed in half of the Mn–Mn pairs at 6.92 Å and 1/4 at 7.26 Å", "energy_meV_per_magnetic_atom": 0.0}, {"order": "parallel spins", "energy_meV_per_magnetic_atom": 0}, {"order": "spins opposed in none of the Mn–Mn pairs at 6.92 Å and half at 7.26 Å", "energy_meV_per_magnetic_atom": 0.2}, {"order": "spins opposed in all of the Mn–Mn pairs at 6.92 Å and half at 7.26 Å", "energy_meV_per_magnetic_atom": 0.3}]}, "ground_state": {"method": "r²SCAN+U+rVV10", "program": "dft", "energy_above_hull_meV_per_atom": 84}, "notes_on_the_results": {"notes": ["By their coarse meshes of k-points, the list's energies can be several meV off.", "The lowest orders that were compared lie within 1 meV per magnetic atom of each other, so in this method the crystal would order only below about 10 K, if at all, unless other pairs of spins couple more strongly.", "The crystal's relaxation began in space group P-31c with 18 atoms in the primitive cell, and didn't keep that symmetry.", "The magnetic order is undecided, since the lowest states are too close to rank with confidence. One of them has opposed spins and no net moment, and the values are for another.", "This is the lowest state found from ten collinear starts. The list's distances and energies, per Mn, are from rougher runs with fewer k-points, on the structure relaxed from parallel spins. With the full k-points, and relaxed only where that promised a gain, the best other state lies within 0.1 meV per Mn of it. In the rougher runs, an opposed order at +0.5 meV per Mn has a gap in r²SCAN+U+rVV10 that is 0.08 eV wider than parallel spins'. The list leaves out further states, from +0.3 up.", "The electrons with a U may settle in several states, and this is the lowest that a search found in this cell. A run that starts from free atoms' orbitals, with high parallel spins, ends instead in a metal. That lies 4 meV per atom above the lowest state that a search of the orbitals finds, with both on a starting guess that a learned potential had relaxed and DFT hadn't."]}}